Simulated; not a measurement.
{"formula": "Sc4RhIr2Ga", "space_group": "R-3m", "property": "Bader charges", "method": {"name": "r²SCAN, with Bader's analysis of the density", "program": "our DFT code", "known_error": "In our tests on over 100 crystals, our DFT code's and VASP's mean charges of an element differed by 0.01 e in the median, and by about 0.3 e at most, in perchlorates, where our DFT code's match a calculation with all the electrons."}, "notes": ["A Bader charge is not an oxidation state: in a salt it's usually smaller, and in an alloy it also counts how the atoms share the space.", "Our own script averages the atoms' charges, and gives any maximum of the density on a bond between two like atoms of a non-metal or metalloid to those atoms.", "Electrons between the atoms, as in an electride, count as an atom's unless the density has a maximum there.", "The values leave out spin–orbit coupling."], "values": {"mean_charges_e": {"Sc": 1.59, "Rh": -1.36, "Ir": -2.13, "Ga": -0.75}, "mean_basin_volumes_Å3": {"Sc": 10.1, "Rh": 22.0, "Ir": 27.1, "Ga": 19.8}}, "structure": {"cell": {"a": 4.58, "c": 22.539}, "sites": [["Sc", "6c", 0, 0, 0.1225], ["Sc", "6c", 0, 0, 0.373], ["Rh", "3a", 0, 0, 0], ["Ir", "6c", 0, 0, 0.2493], ["Ga", "3b", 0, 0, 0.5]], "relaxed_in": "r²SCAN", "starting_structure": "a calculated one from the Alexandria database"}, "ground_state": {"method": "r²SCAN", "program": "our DFT code", "energy_above_hull_meV_per_atom": 21, "magnetic_order": "none"}, "run_times": {"this_property": ["Our DFT code, r²SCAN single point with Bader charges (8 atoms, 864 k-points): 25 s on 4 vCPUs (AMD EPYC)."]}}